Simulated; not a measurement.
{"formula": "RbNaFe2I8", "space_group": "P-3", "property": "magnetic ground state among collinear orders", "method": {"name": "r²SCAN+U+rVV10 (U = 2.5 eV on Fe)", "program": "dft", "known_error": "On oxides and halides with a U in our tests, it told rightly whether a magnet has a net moment or is an antiferromagnet in 158 of 184, missed measured ordered moments by 0.3 μB on average, and gave an order to 10 of 11 that really have none. Its competing phases and elements may have used any of our builds. Put on one zero, their energies agreed within 0.13 meV per atom in nine of ten, but about one magnetic run in fifty ended in another state."}, "notes": ["The moments are spins alone, and a site's is that within a sphere whose radius is about 0.4 of its atom's shortest bond.", "A label such as I1 counts that element's sites, in the structure's order.", "The values with spin–orbit coupling rest on a further run, with no atom moved and the spins started along c. All the others leave it out.", "In our tests on five chlorides and bromides, the gap in r²SCAN with a U was up to 1.5 eV too narrow.", "With spin–orbit coupling a gap in r²SCAN+U+rVV10 is usually too narrow, so it needn't be nearer the real one than the gap without."], "caution": "Some of these results are doubtful; see the notes after them.", "structure": {"cell": {"a": 7.294, "c": 10.519}, "sites": [["Rb", "1a", 0, 0, 0], ["Na", "1b", 0, 0, 0.5], ["Fe", "2d", "1/3", "2/3", 0.2449], ["I", "2d", "1/3", "2/3", 0.0024], ["I", "6g", -0.0067, 0.3371, 0.3179]], "relaxed_in": "r²SCAN+U+rVV10 (U = 2.5 eV on Fe)", "starting_structure": "a calculated one from the Alexandria database"}, "values": {"magnetic_order": "antiferromagnetic", "kind_of_order_is_decided_in_this_method": true, "net_moment_μB_per_formula_unit": 0.0, "site_moments_μB": {"Fe": [3.83, -3.83], "I1": [0.13, -0.13], "I2": [0.11, -0.11]}, "with_spin_orbit": {"sizes_of_spin_moments_μB": {"Fe": 3.81}}, "without_it_on_the_same_k_points": {"sizes_of_spin_moments_μB": {"Fe": 3.82}}, "list_of_orders": [{"order": "the ground state's order (spins opposed in 2/3 of the Fe–Fe pairs at 6.66 Å and 2/3 at 6.83 Å)", "energy_meV_per_magnetic_atom": -13.8}, {"order": "spins opposed in 2/3 of the Fe–Fe pairs at 6.66 Å and 1/3 at 6.83 Å", "energy_meV_per_magnetic_atom": -13.2}, {"order": "spins opposed in 1/3 of the Fe–Fe pairs at 6.66 Å and 2/3 at 6.83 Å", "energy_meV_per_magnetic_atom": -11.3}, {"order": "spins opposed in 1/3 of the Fe–Fe pairs at 6.66 Å and 1/3 at 6.83 Å", "energy_meV_per_magnetic_atom": -10.7}, {"order": "spins opposed in all of the Fe–Fe pairs at 6.66 Å and all at 6.83 Å", "energy_meV_per_magnetic_atom": -9.9}, {"order": "parallel spins", "energy_meV_per_magnetic_atom": 0}]}, "ground_state": {"method": "r²SCAN+U+rVV10", "program": "dft", "energy_above_hull_meV_per_atom": 61}, "notes_on_the_results": {"notes": ["By their coarse meshes of k-points, the list's energies can be several meV off.", "Spins are opposed in 2/3 of the Fe–Fe pairs at 6.65 Å and in 2/3 at 6.82 Å. The spins form alternating (110) layers, 3.6 Å apart. With its spins parallel, the net moment is 10.00 μB per formula unit, which counts the spin outside the spheres too.", "This is the lowest state found from nine collinear starts. The list's distances and energies, per Fe, are from rougher runs with fewer k-points, on the structure relaxed from parallel spins. With the two compared states relaxed and with the full k-points, this state lies 13.9 meV per Fe below parallel spins. The list leaves out further states, from −8.6 up.", "In its magnetic order, a distortion shifts atoms by up to 0.01 Å, which is averaged out in the structure that is given.", "The ground state's band edges weren't searched for again with spin–orbit coupling, so its gap with that may be too wide."]}}